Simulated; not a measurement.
{"material": "amorphous Al₅₃Si₂₉B₁₈ oxide", "nominal_atomic_percent": {"Al": 20.04, "B": 6.81, "O": 62.19, "Si": 10.96}, "how_its_cells_were_made": "The learned potential PET-MAD-S 1.6 cooled 6 melts of about 100 atoms (starting temperature 3900 to 4400 K) at 110 to 120 K/ps, with its pressure corrected to DFT's, to 45% of their starting temperature, and then to 300 K in a few ps. VASP, in r²SCAN+rVV10 without spin, then relaxed each glass's atoms and volume at 0 K. Springs kept the hot anions from pairing. So fast a quench leaves more disorder than a real glass has, and the composition may really crystallise or unmix.", "cell": "Number 4 of 6. One cell's values scatter about the glass's.", "atoms_in_the_cell": {"Al": 21, "B": 7, "O": 64, "Si": 11}, "structure": {"method": "A learned potential's quench, last relaxed in r²SCAN+rVV10 by our DFT code.", "cubic_cell_side_angstrom": 11.174, "positions_angstrom": {"Al": [[9.09, 3.57, 4.74], [7.56, 2.23, 8.4], [0.8, 7.77, 5.33], [8.46, 2.67, 0.42], [6.29, 5.15, 7.89], [8.8, 4.99, 7.04], [0.47, 4.69, 6.0], [9.12, 10.6, 7.74], [5.48, 1.84, 10.56], [2.68, 0.01, 6.23], [7.6, 9.54, 2.09], [5.26, 11.02, 5.47], [10.33, 1.77, 9.58], [0.41, 6.47, 8.3], [6.98, 8.25, 4.89], [0.71, 4.93, 3.38], [2.33, 2.23, 10.35], [4.64, 0.53, 8.58], [3.16, 5.64, 1.29], [0.23, 6.58, 0.42], [2.93, 8.31, 1.14]], "B": [[10.1, 8.88, 1.11], [9.91, 4.52, 1.98], [0.16, 1.23, 0.45], [0.92, 3.79, 8.59], [8.57, 0.93, 5.9], [2.18, 8.62, 7.58], [2.28, 3.1, 2.06]], "O": [[8.86, 8.95, 8.22], [1.03, 4.91, 7.62], [10.07, 4.03, 6.17], [2.28, 4.52, 2.46], [7.64, 6.32, 7.99], [1.38, 10.56, 3.71], [3.84, 2.91, 4.82], [9.95, 6.46, 7.5], [0.55, 0.64, 1.58], [5.23, 1.95, 2.69], [2.14, 2.17, 3.05], [8.02, 4.92, 5.31], [6.59, 8.36, 1.37], [10.62, 8.77, 5.06], [9.05, 9.74, 1.17], [6.41, 5.91, 0.32], [0.87, 1.21, 10.42], [6.35, 3.29, 11.04], [11.02, 5.37, 1.79], [0.5, 6.23, 9.95], [10.1, 7.68, 0.53], [1.81, 1.4, 5.71], [6.34, 6.74, 4.25], [0.51, 6.07, 4.81], [2.25, 2.83, 0.79], [0.14, 9.24, 1.78], [8.24, 7.78, 5.98], [1.85, 6.86, 1.14], [5.97, 1.4, 5.11], [8.24, 9.0, 3.76], [5.17, 7.82, 10.24], [10.1, 4.05, 3.33], [8.55, 2.28, 9.81], [10.87, 3.26, 8.76], [5.78, 0.62, 0.51], [2.27, 8.26, 4.59], [10.2, 0.33, 8.65], [5.6, 5.29, 6.34], [9.03, 4.22, 1.08], [3.32, 9.37, 2.4], [5.33, 4.89, 9.25], [10.17, 1.91, 0.29], [9.05, 10.73, 5.82], [6.06, 3.99, 4.06], [4.11, 4.59, 0.34], [2.94, 9.08, 10.8], [2.07, 3.42, 9.13], [4.24, 0.46, 6.91], [7.59, 3.85, 7.73], [4.77, 10.1, 9.09], [3.62, 10.57, 4.79], [6.67, 10.84, 2.76], [2.01, 9.87, 7.12], [7.75, 1.85, 1.75], [8.75, 1.9, 5.03], [1.17, 7.66, 7.16], [6.12, 9.56, 5.56], [4.27, 7.06, 1.37], [3.13, 8.13, 8.41], [8.08, 0.98, 7.21], [6.08, 1.5, 8.9], [1.29, 3.77, 4.78], [10.04, 10.87, 3.48], [3.84, 1.5, 9.89]], "Si": [[2.7, 9.61, 3.83], [0.22, 10.64, 2.61], [5.31, 2.55, 4.19], [9.5, 9.75, 4.51], [5.56, 4.7, 10.82], [4.02, 8.82, 9.64], [2.31, 2.48, 4.64], [8.61, 7.55, 7.49], [6.38, 1.01, 1.95], [6.42, 5.31, 4.96], [5.71, 7.36, 0.54]]}}, "density": {"method": "The volume that VASP's r²SCAN+rVV10 gave after the learned potential's quench.", "known_error": "It was 4% from the measured density (root mean square) in 45 oxide glasses and dense films.", "g_per_cm3": 2.35}, "thermal_conductivity": {"method": "Calculated by the harmonic theory of Allen and Feldman, in r²SCAN+rVV10 without spin, by our plane-wave PAW DFT code. That relaxed the cell's atoms again at its volume, to 0.003 eV/Å, and found its force constants by perturbation theory, at 500 eV and Γ. They were interpolated to 4×4×4 wavevectors, with the long-ranged forces of the Born charges. A mode's diffusivity sums its couplings to the others by the heat flux, and we gave that sum's delta function a Gaussian's standard deviation of 1.5 meV, which is four spacings of the lower half of the modes. The modes have Bose–Einstein statistics, and the structure is frozen at every temperature. Anharmonicity, the long free paths of sound waves, any electrons' heat and a film's interfaces are left out.", "known_error": "It usually reads low, and it failed its check on films. For about 55 bulk oxide glasses at room temperature, it gave a median 0.8 of the measured value, and 0.65 to 1.1 for eight in ten. About a quarter of those were measured as diffusivities, which we multiplied by our own heat capacities. For 19 oxide and nitride films the median was 0.8 too, but that range was 0.5 to 1.6, and it predicted the changes between one laboratory's films no better than assuming none. In–Zn and In–Ga–Zn oxides read 0.45 to 0.75, and no oxide of Hf or Zr could be checked. Other temperatures are nearly unchecked, and the cold values can be much lower still, as Si₃N₄'s was at 100 K.", "at_300_k_w_per_m_k": 0.897, "along_x_y_and_z_at_300_k_w_per_m_k": [0.805, 0.979, 0.907], "by_temperature_w_per_m_k": {"100 K": 0.425, "150 K": 0.605, "200 K": 0.734, "250 K": 0.828, "300 K": 0.897, "400 K": 0.99, "500 K": 1.05, "600 K": 1.08}}, "dielectric_response": {"method": "Perturbation theory in r²SCAN+rVV10 by our DFT code, on a shifted 2×2×2 mesh, with the ions' part from the harmonic modes at Γ. One soft mode can dominate that part in a cell.", "known_error": "These weren't themselves checked against measurements. In 356 oxide cells both constants were a median 2% above those of a method in VASP, whose static constant erred by about 25% against measured oxides. That one was 1.6 to 1.8 times too high for five of nine films with much La or Zr, and only 0.4 to 0.6 of the four highest measured constants, those of Nb₂O₅, SrTa₂O₆, LaLuO₃ and a bismuth borate.", "electronic_dielectric_constant": 2.31, "static_dielectric_constant": 5.01, "mean_born_charges_e": {"Al": 2.66, "B": 2.11, "O": -1.64, "Si": 3.1}}, "run_times": ["r²SCAN+rVV10 relaxation, perturbation theory with a field and Allen–Feldman sums in our DFT code (103 atoms): 480 s on 16 vCPUs (AMD EPYC)."]}